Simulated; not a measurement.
{"formula": "Nb2IrPd", "space_group": "P4/mmm", "property": "relaxed structure and formation energy", "method": {"name": "r²SCAN", "program": "dft", "known_error": "On alloys and other crystals with few anions or none in our tests, it missed measured formation enthalpies by 0.05 eV per atom and volumes by 1.5% on average. Its competing phases and elements may have used any of our builds. Put on one zero, their energies agreed within 0.13 meV per atom in nine of ten, but about one magnetic run in fifty ended in another state."}, "notes": ["A learned potential took the relaxation's first steps, and DFT finished it. No distortion of lower symmetry was looked for, except any that an order of spins or orbitals brings, so the crystal may be unstable against one.", "The values with spin–orbit coupling rest on a further run, with no atom moved. All the others leave it out.", "The hull is built from a list of measured and predicted phases of these elements, in the same method. Most of those were relaxed by a learned potential and then loosely by DFT, which in a few left the potential's cell as it was.", "In our tests the cohesive energies of 22 transition metals missed by 0.4 eV per atom on average, and a compound carries its elements' errors in proportion.", "The states at the Fermi level are averaged over about 0.1 eV.", "The formation energy is relative to bcc Nb, fcc Ir and fcc Pd (ferromagnetic in r²SCAN, unlike the real metal; the moments lower that metal by about 10 meV per Pd atom).", "Our list of phases has no other structure of this formula, so none was compared."], "structure": {"cell": {"a": 2.828, "c": 8.002}, "sites": [["Nb", "2g", 0, 0, 0.2411], ["Ir", "1c", 0.5, 0.5, 0], ["Pd", "1d", 0.5, 0.5, 0.5]], "relaxed_in": "r²SCAN", "before_relaxation": {"source": "a calculated one from the Alexandria database", "space_group": "P4/mmm", "cell": {"a": 2.852, "c": 8.037}, "sites": [["Nb", "2g", 0, 0, 0.2415], ["Ir", "1c", 0.5, 0.5, 0], ["Pd", "1d", 0.5, 0.5, 0.5]]}}, "values": {"formation_energy_eV_per_atom": -0.469, "energy_above_hull_meV_per_atom": 38, "cohesive_energy_eV_per_atom": 6.49, "band_gap_eV": 0.0, "states_at_fermi_level_per_eV_per_atom": 0.78, "unenhanced_sommerfeld_coefficient_mJ_per_K2_per_mol_of_atoms": 1.84, "density_g_per_cm3": 12.57, "volume_Å3_per_atom": 16.0, "magnetic_order": "none", "formation_energy_with_spin_orbit_eV_per_atom": -0.466, "band_gap_with_spin_orbit_eV": 0.0, "states_at_fermi_level_with_spin_orbit_per_eV_per_atom": 0.79, "dimensions_of_bonding": 3, "is_polar": false, "nearest_neighbours_Å": {"Nb–Ir": 2.78, "Pd–Pd": 2.83}, "neighbours": {"Nb": "4 Ir at 2.78 Å, 4 Nb at 2.83 Å and 4 Pd at 2.88 Å [cuboctahedron]", "Ir": "8 Nb at 2.78 Å and 4 Ir at 2.83 Å [cuboctahedron]", "Pd": "4 Pd at 2.83 Å and 8 Nb at 2.88 Å [cuboctahedron]"}, "lowest_mixture_of_other_formulas": [{"formula": "NbPd2", "space_group": "Immm", "share_of_atoms": 0.375, "formation_energy_eV_per_atom": -0.436, "structure_is_from": "the Materials Project"}, {"formula": "NbIr", "space_group": "Cmcm", "share_of_atoms": 0.375, "formation_energy_eV_per_atom": -0.59}, {"formula": "Nb3Ir", "space_group": "Pm-3n", "share_of_atoms": 0.25, "formation_energy_eV_per_atom": -0.487, "structure_is_from": "the Materials Project"}], "energy_above_that_mixture_meV_per_atom": 38}, "notes_on_the_results": {"notes": ["No lower state came from starting with parallel or opposed spins."]}, "run_times": {"relaxation_and_ground_state": ["The learned potential PET-MAD, first guess at the structure, which DFT may not use (4 atoms): 12 s on 4 vCPUs (AMD EPYC).", "r²SCAN single point, 13 runs: from 5 s (4 atoms, 128 k-points, spin-polarised) to 18 s (8 atoms, 300 k-points, spin-polarised, light settings) on 4 vCPUs (AMD EPYC), summing to 1.9 min.", "r²SCAN relaxation (4 atoms, 588 k-points, 6 steps): 10 s on 4 vCPUs (AMD EPYC).", "r²SCAN relaxation (4 atoms, 3,380 k-points, 6 steps): 10 s on 16 vCPUs (AMD EPYC).", "r²SCAN single point with band energies (4 atoms, 726 k-points, bands at 313 k-points): 12 s on 4 vCPUs (AMD EPYC).", "r²SCAN single point with density of states (4 atoms, 2,000 k-points): 14 s on 4 vCPUs (AMD EPYC).", "r²SCAN+SOC single point with density of states (4 atoms, 2,000 k-points): 14 s on 16 vCPUs (AMD EPYC).", "Together these used 17 vCPU-minutes."]}}